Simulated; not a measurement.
{"formula": "Sr4CaF10", "space_group": "I4/m", "property": "Seebeck coefficient against doping and temperature", "of": {"carriers": "electrons"}, "method": {"name": "Boltzmann equation at a constant relaxation time, on HSE06's bands with spin–orbit coupling, as our own script fitted them to its levels and r²SCAN's", "program": "The DFT code and BoltzTraP2 26.3.1", "known_error": "In our only tests with gaps over 1 eV in r²SCAN, on three oxides and TiCoSb, whose gaps reach 2.2 eV, it fell short of all 14 measured coefficients, typically by a third."}, "notes": ["BoltzTraP2 interpolated the bands from 105 k-points that symmetry leaves distinct, and misses further points near the edges by about 4 meV.", "Each mass is that of one parabolic band with as many electrons and the same conductivity or Seebeck coefficient.", "The values without an axis are for grains of all orientations side by side.", "While one sign of carrier conducts, the coefficient depends on how the relaxation time changes with energy, and not on its length. The second set of values has scattering in proportion to the density of states, which in doped crystals missed measurements by more, nearly always falling short, and sometimes had the wrong sign.", "The highest power factor is sought among the dopings of 10¹⁷ to 10²¹ per cm³ that give the coefficient the carriers' own sign, and leave the Fermi level within 0.5 eV of the gap.", "Doping only moves the Fermi level in the static crystal's bands, which is crude at 10²¹ per cm³. Phonon drag and polarons are left out, and whether the crystal can be so doped or so heated isn't calculated.", "The remaining notes are on the crystal's structure and ground state.", "The gap of a halide in r²SCAN is typically 25 to 35% too narrow, by our tests."], "caution": "Some of these results are doubtful; see the notes after them.", "structure": {"cell": {"a": 9.046, "c": 5.725}, "sites": [["Sr", "8h", 0.2021, 0.3993, 0], ["Ca", "2a", 0, 0, 0], ["F", "4d", 0, 0.5, 0.25], ["F", "16i", 0.0975, 0.194, 0.2422]], "relaxed_in": "r²SCAN", "starting_structure": "a calculated one from the Alexandria database"}, "values": {"net_doping_per_cm3": [1e+18, 1e+19, 1e+20, 1e+21], "seebeck_coefficient_microvolt_per_K": {"300 K": [-411, -220, -72, null], "600 K": [-501, -305, -129, null], "900 K": [-554, -357, -172, null]}, "seebeck_coefficient_with_scattering_by_density_of_states_microvolt_per_K": {"300 K": [-362, -177, -48, null], "600 K": [-454, -260, -94, null], "900 K": [-506, -310, -130, null]}, "seebeck_coefficient_by_axis_microvolt_per_K": {"a": {"300 K": [-411, -220, -72, null], "600 K": [-501, -305, -129, null], "900 K": [-554, -357, -171, null]}, "c": {"300 K": [-411, -220, -72, null], "600 K": [-501, -305, -129, null], "900 K": [-554, -357, -172, null]}}, "conductivity_over_relaxation_time_1e18_per_ohm_m_s": {"300 K": [0.053, 0.53, 5.2, null], "600 K": [0.052, 0.52, 5.1, null], "900 K": [0.051, 0.51, 5.0, null]}, "conductivity_over_relaxation_time_by_axis_1e18_per_ohm_m_s": {"a": {"300 K": [0.053, 0.53, 5.2, null], "600 K": [0.052, 0.52, 5.1, null], "900 K": [0.051, 0.51, 5.0, null]}, "c": {"300 K": [0.053, 0.53, 5.2, null], "600 K": [0.052, 0.52, 5.1, null], "900 K": [0.051, 0.51, 5.0, null]}}, "fermi_level_above_the_conduction_band_bottom_eV": {"300 K": [-0.06, 0.01, 0.14, null], "600 K": [-0.17, -0.05, 0.13, null], "900 K": [-0.31, -0.12, 0.1, null]}, "conductivity_mass_in_electron_masses": {"300 K": [0.53, 0.54, 0.55, null], "600 K": [0.54, 0.54, 0.55, null], "900 K": [0.55, 0.55, 0.56, null]}, "seebeck_mass_in_electron_masses": {"300 K": [0.53, 0.53, 0.53, null], "600 K": [0.53, 0.53, 0.53, null], "900 K": [0.53, 0.53, 0.54, null]}, "highest_power_factor_over_relaxation_time_1e10_W_per_m_K2_s": {"300 K": 3.1, "600 K": 8.5, "900 K": 15}, "doping_at_that_power_factor_per_cm3": {"300 K": 3e+19, "600 K": 1e+20, "900 K": 2e+20}, "seebeck_coefficient_at_that_power_factor_microvolt_per_K": {"300 K": -131, "600 K": -131, "900 K": -132}, "gap_of_these_bands_eV": 9.06}, "ground_state": {"method": "r²SCAN", "program": "dft", "energy_above_hull_meV_per_atom": 8, "magnetic_order": "none"}, "notes_on_the_results": {"notes": ["The bands are r²SCAN's, corrected by a fit to HSE06's own levels at 36 k-points. Near the edges the fit misses a point that is left out of it by about 3 meV, on average.", "The bands have a gap of 9.06 eV, against a gap of 7.64 eV in r²SCAN with spin–orbit coupling.", "Within 0.3 eV of their bottom, the conduction bands have minima at Γ (one valley).", "A null Seebeck coefficient at one doping is where the Fermi level would lie over 0.5 eV beyond the gap, which wasn't calculated."]}, "run_times": {"this_property": ["r²SCAN+SOC single point with band energies, 4 runs (15 atoms, 45 k-points): from 8 s (bands at 6 k-points) to 31 s (bands at 93 k-points) on 16 vCPUs (AMD EPYC), summing to 69 s.", "Gaussian-process model of a hybrid's correction to the bands, 3 runs: 1 to 2 s each on 4 vCPUs (Intel Xeon), summing to 4 s.", "HSE06+SOC single point with band energies, 2 runs (15 atoms, 3×3×3 k-mesh, light settings): 60 s (bands at 18 k-points) and 61 s (bands at 12 k-points) on 16 vCPUs (AMD EPYC).", "BoltzTraP2, band interpolation and Boltzmann transport (15 atoms, 22 bands, 105 irreducible k-points): 7 s on 4 vCPUs (Intel Xeon).", "BoltzTraP2, band interpolation and search for valleys (15 atoms, 22 bands, 105 irreducible k-points): 4 s on 4 vCPUs (Intel Xeon).", "Together these used 52 vCPU-minutes."]}}